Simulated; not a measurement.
{"formula": "YAgOTe", "space_group": "P4/nmm", "property": "lattice thermal conductivity", "of": {"temperature_K": 300}, "method": {"name": "the phonons' Boltzmann equation with three-phonon, four-phonon and isotope scattering, and wave-like tunnelling between branches, on forces from r²SCAN", "program": "The DFT code, phono3py 4.13 and FourPhonon 1.3, with our own scripts for the force constants", "known_error": "In our test of r²SCAN near 300 K on 7 crystals with such strongly damped phonons, it was typically a factor of 1.4 from the measured value, and mostly too low."}, "notes": ["The crystal is taken as perfectly ordered, and any mixing of its elements on one kind of site, as in a solid solution, would usually lower the conductivity, and greatly if their masses differ widely.", "The conductivity is a mean over directions, for the perfect lattice as it is at 0 K, whether or not that survives to this temperature.", "The force constants were fitted to the forces in 90 randomly displaced supercells, with Born charges found by perturbation theory with r²SCAN.", "The strongest bonds set the cubic forces' share, which says little of a loosely held atom.", "The carriers' medians are weighted by the heat that each mode carries, and that of the free path needn't be the product of the other two. These medians follow whichever modes still carry the heat, so more scattering can raise them.", "The carriers' speed along a direction is only its part that way, and the figures that name no direction are of the mean.", "Branches are counted from the lowest at each wavevector.", "The phonons' mesh has 1,125 wavevectors, and a listed mode's share of the heat is that of all its equivalent wavevectors together. The modes nearest Γ also stand for the longer waves that the mesh misses, so their shares, and those of the lowest frequencies, depend on the mesh.", "Tunnelling between branches is in the conductivity, and is left out of the shares of the heat and of the medians.", "Wavevectors q are in the reciprocal axes of the conventional cell.", "The values leave out spin–orbit coupling.", "The remaining notes are on the crystal's structure and ground state.", "r²SCAN puts Cu's and Ag's filled d levels too high, so such a compound's gap is typically 0.6 to 1.1 eV too narrow, and can close.", "With spin–orbit coupling a gap in r²SCAN is usually too narrow, so it needn't be nearer the real one than the gap without."], "caution": "Some of these results are doubtful; see the notes after them.", "values": {"conductivity_W_per_m_K": 1.7, "conductivity_by_axis_W_per_m_K": {"a": 2.2, "b": 2.2, "c": 0.63}, "isotopically_pure_conductivity_W_per_m_K": 1.7, "conductivity_in_100_nm_grains_W_per_m_K": 1.6, "conductivity_by_axis_within_one_100_nm_grain_W_per_m_K": {"a": 2.1, "b": 2.1, "c": 0.49}, "frequency_below_which_heat_is_carried_in_100_nm_grains_cm-1": {"50%": 138, "90%": 416}, "percent_of_heat_by_the_lowest_three_branches_in_100_nm_grains": 23, "lattice_thermal_diffusivity_mm2_per_s": 0.92, "isochoric_heat_capacity_MJ_per_m3_K": 1.85, "heat_carriers": {"median_free_path_nm": 2.6, "median_speed_km_per_s": 2.2, "median_lifetime_ps": 1.1, "percent_of_heat_capacity_that_carries_half_the_heat": 9.4}, "heat_carriers_along_the_best_direction": {"median_speed_km_per_s": 1.7, "median_lifetime_ps": 1.0, "percent_of_heat_capacity_that_carries_half_the_heat": 7.1}, "heat_carriers_along_the_worst_direction": {"median_speed_km_per_s": 1.6, "median_lifetime_ps": 7.9, "percent_of_heat_capacity_that_carries_half_the_heat": 0.13}, "frequency_below_which_heat_is_carried_cm-1": {"50%": 120, "90%": 413}, "percent_of_heat_by_frequency_cm-1": {"0 to 50": 26, "50 to 100": 18, "100 to 150": 10, "150 to 200": 5, "200 to 250": 5, "250 to 300": 0, "300 to 350": 6, "350 to 400": 15, "400 to 450": 8, "450 to 500": 4, "over 500": 2}, "percent_of_heat_by_branch": {"1": 8, "2": 10, "3": 9, "4": 5, "5": 5, "6": 2, "7 to 24": 62}, "modes_that_carry_the_most_heat": [{"branch": 3, "at": "q = (0, 0, 1/5)", "equivalent_wavevectors": 2, "frequency_cm-1": 27, "speed_km_per_s": 3.9, "lifetime_ps": 29, "percent_of_heat": 2.8}, {"branch": 1, "at": "q = (1/15, 0, 0)", "equivalent_wavevectors": 4, "frequency_cm-1": 11, "speed_km_per_s": 2.0, "lifetime_ps": 36, "percent_of_heat": 1.4}, {"branch": 3, "at": "q = (1/15, 0, 0)", "equivalent_wavevectors": 4, "frequency_cm-1": 24, "speed_km_per_s": 3.7, "lifetime_ps": 9.8, "percent_of_heat": 1.4}, {"branch": 2, "at": "q = (1/15, 1/15, 1/5)", "equivalent_wavevectors": 8, "frequency_cm-1": 24, "speed_km_per_s": 2.1, "lifetime_ps": 15, "percent_of_heat": 1.2}, {"branch": 2, "at": "q = (1/15, 0, 1/5)", "equivalent_wavevectors": 8, "frequency_cm-1": 20, "speed_km_per_s": 2.2, "lifetime_ps": 12, "percent_of_heat": 1.1}, {"branch": 3, "at": "q = (1/15, 0, 1/5)", "equivalent_wavevectors": 8, "frequency_cm-1": 32, "speed_km_per_s": 3.0, "lifetime_ps": 6.0, "percent_of_heat": 1.1}, {"branch": 2, "at": "q = (1/15, 0, 0)", "equivalent_wavevectors": 4, "frequency_cm-1": 14, "speed_km_per_s": 2.4, "lifetime_ps": 16, "percent_of_heat": 0.9}, {"branch": 2, "at": "q = (2/15, 1/15, 1/5)", "equivalent_wavevectors": 16, "frequency_cm-1": 30, "speed_km_per_s": 1.9, "lifetime_ps": 8.3, "percent_of_heat": 0.9}], "heat_capacity_weighted_anharmonic_linewidth_percent_of_frequency": 6.7, "cubic_forces_at_classical_thermal_displacements_percent_of_harmonic": 19, "four_phonon_percent_of_heat_carrying_phonons_scattering": 10, "tunnelling_percent_of_conductivity": 11}, "structure": {"origin_choice": 2, "cell": {"a": 4.04, "c": 10.012}, "sites": [["Ag", "2a", 0.75, 0.25, 0], ["Y", "2c", 0.25, 0.25, 0.3954], ["O", "2b", 0.75, 0.25, 0.5], ["Te", "2c", 0.25, 0.25, 0.7903]], "relaxed_in": "r²SCAN", "starting_structure": "a calculated one from the Alexandria database"}, "ground_state": {"method": "r²SCAN", "program": "dft", "energy_above_hull_meV_per_atom": 36, "magnetic_order": "none"}, "notes_on_the_results": {"notes": ["The conductivity would be 11% higher without four-phonon scattering, and 3% lower in the relaxation-time approximation.", "Our own correction for the longest sound waves, which phono3py's mesh samples poorly, gives 5% of the conductivity.", "The grains' walls are taken to scatter every phonon. The conductivity in grains includes 0.19 W/(m K) of tunnelling, which was calculated again with the walls' scattering added to the modes' widths. The values by axis within one grain include tunnelling.", "Tunnelling isn't calculated again for the mean values without four-phonon scattering and with one isotope of each element, but is held at 0.19 W/(m K).", "By the fitted force constants, the lowest optical mode at Γ is 42 cm⁻¹, moving the atoms mostly perpendicular to c, with 60% of its kinetic energy on Ag and 32% on Y; and the lowest mode of the waves that double the cell, at Z, is 23 cm⁻¹, moving the atoms mostly perpendicular to c, with 72% of its kinetic energy on Y, 16% on Te and 11% on O. Under 40 cm⁻¹ the fit can be off by tens of cm⁻¹, and can hide a weak instability. A mode can be low because its atoms are heavy, so these shares needn't show which atom is held most loosely.", "At 300 K its phonons are strongly damped. Heat then also shifts their frequencies, which is left out, and can change the value by a third or more.", "A separate calculation of its harmonic spectrum, by frozen waves, found no imaginary mode at its own wavevectors."]}, "run_times": {"this_property": ["Drawing of randomly displaced supercells: 1 s on 4 vCPUs (AMD EPYC).", "r²SCAN single point, 84 runs: from 15 s (24 atoms, 12 k-points) to 51 s (40 atoms, 2×2×2 k-mesh) on 4 vCPUs (AMD EPYC), summing to 42 min.", "r²SCAN single point, 10 runs: from 12 s (40 atoms, 12 k-points) to 31 s (40 atoms, 3×3×3 k-mesh) on 16 vCPUs (AMD EPYC), summing to 2.8 min.", "r²SCAN DFPT permittivity and Born charges with their ground state (8 atoms, 100 k-points, further k-points of its own for the field's response): 80 s on 4 vCPUs (AMD EPYC).", "phono3py and FourPhonon, phonon Boltzmann transport with three-phonon scattering and randomly sampled four-phonon processes, after a fit of force constants to given forces (8 atoms, 1,125 three-phonon q-points): 99 s on 16 vCPUs (AMD EPYC).", "Together these used 4.1 vCPU-hours."]}}